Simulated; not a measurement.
{"formula": "ZrGeO4", "space_group": "I4_1/a", "property": "band gap under pressure", "method": {"name": "r²SCAN, from cells of slightly less and more volume with the shape and atoms relaxed, at 0 K", "program": "dft", "known_error": "In our tests of r²SCAN on nine mostly stiff crystals without moments, the gap's dE/d ln V was on average 1.0 eV from the measured one and its dE/dP 7 meV per GPa, though a soft crystal's error per GPa can be many times that."}, "notes": ["The remaining notes are on the crystal's structure and ground state.", "The gap in r²SCAN is typically 20 to 30% too narrow, by our tests."], "structure": {"origin_choice": 2, "cell": {"a": 4.873, "c": 10.594}, "sites": [["Zr", "4a", 0, 0.25, 0.125], ["Ge", "4b", 0, 0.25, 0.625], ["O", "16f", 0.1721, 0.0165, 0.2934]], "relaxed_in": "r²SCAN", "starting_structure": "a measured one from the Crystallography Open Database"}, "values": {"gap_slope_with_pressure_meV_per_GPa": 23.6, "gap_slope_with_log_volume_eV": -5.31, "least_direct_gap_slope_with_log_volume_eV": -4.74, "hydrostatic_bulk_modulus_GPa": 225}, "measured": ["The measured bulk modulus is 238 GPa, by x-ray diffraction under pressure, on a powder (Panchal et al., Journal of Physics: Condensed Matter, 2006).", "Crystals usually soften as they warm, so a modulus that is measured at room temperature tends to lie below the true one at 0 K.", "Measured: bulk modulus 238 GPa."], "ground_state": {"method": "r²SCAN", "program": "dft", "energy_above_hull_meV_per_atom": 0, "band_gap_eV": 4.6, "magnetic_order": "none"}, "notes_on_the_results": {"notes": ["With 2% less and more volume (steps of 0.02 in ln V), and the shape and atoms relaxed, the pressure changes by +4.72 and −4.28 GPa, which is a bulk modulus of 225 GPa. Each 1% of volume changes a by 0.26% and c by 0.48%.", "The r²SCAN gap changes by +107 meV when squeezed and by −105 meV when stretched, so dE/d ln V is −5.31 eV and dE/dP is 23.6 meV per GPa.", "The least direct gap changes by +94 meV when squeezed and by −95 meV when stretched, so its dE/d ln V is −4.74 eV and its dE/dP is 21.1 meV per GPa."]}, "run_times": {"this_property": ["r²SCAN relaxation in a fixed cell, 5 runs (12 atoms, 288 k-points): from 5 s (1 step) to 17 s (4 steps) on 16 vCPUs, summing to 50 s.", "r²SCAN single point with band energies, 3 runs (12 atoms, 75 k-points, bands at 37 k-points): 10 to 12 s each on 4 vCPUs (Intel Xeon), summing to 33 s.", "Together these used 16 vCPU-minutes."]}}